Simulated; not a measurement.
{"formula": "Mg2MnPt9", "space_group": "P4/mmm", "property": "relaxed structure and formation energy", "method": {"name": "r²SCAN", "program": "our DFT code", "known_error": "On magnetic metals in our tests, it missed measured formation enthalpies by 0.08 eV per atom and volumes by 2% on average. Its competing phases and elements may have used any of our builds. Put on one zero, their energies agreed within 0.13 meV per atom in nine of ten, but about one magnetic run in fifty ended in another state."}, "notes": ["A learned potential took the relaxation's first steps, and DFT finished it. No distortion of lower symmetry was looked for, except any that an order of spins or orbitals brings, so the crystal may be unstable against one.", "The values with spin–orbit coupling rest on a further run, with no atom moved and the spins started along c. All the others leave it out. In our tests on six compounds, our DFT code and VASP differed by 0.01 eV per atom on average in the coupling's effect on the formation energy.", "The hull is built from a list of measured and predicted phases of these elements, in the same method. Most of those were relaxed by a learned potential and then loosely by DFT, which in a few left the potential's cell as it was.", "In our tests the cohesive energies of 22 transition metals missed by 0.4 eV per atom on average, and a compound carries its elements' errors in proportion.", "The states at the Fermi level are averaged over about 0.1 eV.", "A label such as Pt1 counts that element's sites, in the structure's order.", "The formation energy is relative to hcp Mg, antiferromagnetic δ-Mn (lower in r²SCAN than its usual form) and fcc Pt.", "Our list of phases has no other structure of this formula, so none was compared.", "r²SCAN can give a metal moments that are too large, or that the real one lacks, and can choose the wrong order."], "caution": "Some of these results are doubtful; see the notes after them.", "structure": {"cell": {"a": 3.921, "c": 11.768}, "sites": [["Mg", "2g", 0, 0, 0.3334], ["Mn", "1a", 0, 0, 0], ["Pt", "1c", 0.5, 0.5, 0], ["Pt", "2e", 0, 0.5, 0.5], ["Pt", "2h", 0.5, 0.5, 0.3326], ["Pt", "4i", 0, 0.5, 0.1649]], "relaxed_in": "r²SCAN", "before_relaxation": {"source": "a calculated one from the Alexandria database", "space_group": "P4/mmm", "cell": {"a": 3.947, "c": 11.856}, "sites": [["Mg", "2g", 0, 0, 0.333], ["Mn", "1a", 0, 0, 0], ["Pt", "1c", 0.5, 0.5, 0], ["Pt", "2e", 0, 0.5, 0.5], ["Pt", "2h", 0.5, 0.5, 0.3321], ["Pt", "4i", 0, 0.5, 0.1639]]}}, "values": {"formation_energy_eV_per_atom": -0.591, "energy_above_hull_meV_per_atom": 0, "cohesive_energy_eV_per_atom": 5.41, "band_gap_eV": 0.0, "states_at_fermi_level_per_eV_per_atom": 0.79, "unenhanced_sommerfeld_coefficient_mJ_per_K2_per_mol_of_atoms": 1.87, "density_g_per_cm3": 17.06, "volume_Å3_per_atom": 15.08, "magnetic_order": "ferromagnetic", "kind_of_order_is_decided_in_this_method": false, "net_moment_μB_per_formula_unit": 4.15, "formation_energy_with_spin_orbit_eV_per_atom": -0.562, "band_gap_with_spin_orbit_eV": 0.0, "states_at_fermi_level_with_spin_orbit_per_eV_per_atom": 0.79, "dimensions_of_bonding": 3, "is_polar": false, "nearest_neighbours_Å": {"Mn–Pt": 2.76, "Pt–Pt": 2.76, "Mg–Pt": 2.77}, "neighbours": {"Mg": "12 Pt (8 at 2.77 and 4 at 2.79 Å) [cuboctahedron]", "Mn": "12 Pt (8 at 2.76 and 4 at 2.77 Å) [cuboctahedron]", "Pt1": "8 Pt at 2.76 Å and 4 Mn at 2.77 Å [cuboctahedron]", "Pt2": "8 Pt (4 at 2.77 and 4 at 2.78 Å) and 4 Mg at 2.77 Å [cuboctahedron]", "Pt3": "4 Mg at 2.77 Å and 8 Pt at 2.78 Å [cuboctahedron]", "Pt4": "2 Mn at 2.76 Å, 8 Pt (2 at 2.76, 4 at 2.77 and 2 at 2.78 Å) and 2 Mg at 2.79 Å [cuboctahedron]"}, "shortest_distances_of_other_pairs_Å": {"Mg–Mg": 3.92, "Mn–Mn": 3.92, "Mg–Mn": 3.92}, "lowest_mixture_of_other_formulas": [{"formula": "Mg4MnPt15", "space_group": "P4/mmm", "share_of_atoms": 0.556, "formation_energy_eV_per_atom": -0.605, "structure_is_from": "Alexandria"}, {"formula": "MgMnPt6", "space_group": "P4/mmm", "share_of_atoms": 0.444, "formation_energy_eV_per_atom": -0.572, "structure_is_from": "Alexandria"}], "energy_above_that_mixture_meV_per_atom": 0}, "notes_on_the_results": {"notes": ["The relaxed crystal is itself among the listed phases, one from Alexandria.", "The magnetic order is undecided, since the lowest states are too close to rank with confidence."]}, "run_times": {"relaxation_and_ground_state": ["The learned potential PET-OMat, first guess at the structure, which DFT may not use (12 atoms): 16 s on 4 vCPUs (AMD EPYC).", "Our DFT code, r²SCAN single point, 2 runs (12 atoms, spin-polarised): 10 s (50 k-points) and 28 s (256 k-points, light settings) on 4 vCPUs (AMD EPYC).", "Our DFT code, r²SCAN single point, 9 runs (spin-polarised): from 15 s (24 atoms, 128 k-points, light settings) to 84 s (48 atoms, 64 k-points, light settings) on 16 vCPUs (AMD EPYC), summing to 4.3 min.", "Our DFT code, r²SCAN relaxation (12 atoms, 196 k-points, spin-polarised, 4 steps): 14 s on 16 vCPUs (AMD EPYC).", "Our DFT code, r²SCAN single point with band energies (12 atoms, 648 k-points, bands at 126 k-points, spin-polarised): 24 s on 16 vCPUs (AMD EPYC).", "Our DFT code, r²SCAN single point with density of states (12 atoms, 128 k-points, 1,024-point k-mesh for the density of states, spin-polarised): 15 s on 16 vCPUs (AMD EPYC).", "Our DFT code, r²SCAN+SOC single point with density of states (12 atoms, 128 k-points, 1,024-point k-mesh for the density of states): 39 s on 16 vCPUs (AMD EPYC).", "Together these used 97 vCPU-minutes."]}}